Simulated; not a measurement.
{"property": "adsorption energy", "adsorbate": "F", "adsorbate_name": "fluorine atom", "adsorbate_formula": "F", "surface": "α-quartz SiO₂(10-10) with 7.6 vicinal silanols per nm²", "series": ["Adsorption of single atoms on α-quartz SiO₂(10-10) with 7.6 vicinal silanols per nm², changing the element", "Adsorption of the radicals CH3, NH2, OH and F on α-quartz SiO₂(10-10) with 7.6 vicinal silanols per nm², changing the element", "Adsorption of F on hydroxylated SiO₂, changing its form and face"], "definition": "The energy of the slab with one adsorbate, less those of the relaxed clean slab and the free adsorbate, so that a negative one means binding. It has no zero-point, thermal or spin–orbit term.", "method": "Plane-wave PAW DFT, with a dipole correction and Gaussian smearing of 0.01 eV, extrapolated to none. r²SCAN+rVV10 relaxed the slabs at a cutoff of 570 eV with the Γ point. rev-vdW-DF2, RPBE-D3, HSE06-D3 and ωB97M-V are self-consistent single points on those structures, at 510 eV (570 for ωB97M-V). D3 is the dftd3 library's, with zero damping for RPBE and Becke–Johnson damping for HSE06. The free adsorbate is in a box, at Γ. The DFT code's cutoffs are the middle of a smooth edge, and its single points have its search for lower electronic states. Its runs with the adsorbate are spin-polarised, with the total moment held.", "slab": "The slab was cut from the bulk crystal, with six planes of Si. Its lowest layers are held at the bulk's places, and their cut bonds are capped with OH. Its top was annealed with the learned potential PET-MAD-S 1.6, and r²SCAN+rVV10 then chose among several forms. Its cell has 30 Si, 70 O and 20 H, and one adsorbate on one side, which is 0.76 per nm².", "search": "The learned potential PET-MAD with D3 proposed poses from 64 starts and 8 further moves. DFT took a few steps in 10 trials, and went on to relax 5. The search didn't look for reactions with the surface or for sites beneath it, which may lie lower. Starts were put in contact, so a barrier may lie between the gas and a structure here.", "known_errors": "Against 14 measured energies of small molecules on hydroxylated silica, r²SCAN+rVV10 failed our check. It missed them by 0.51 eV on average (95% of their mean), mostly binding too strongly, and changes between like cases by 0.30 eV (326%). The other methods' errors in the energies were 83% in rev-vdW-DF2, 78% in RPBE-D3, 101% in HSE06-D3 and 93% in ωB97M-V. All but one of those cases set a powder against the best site of a small patch of glass, which has deep hollows and strained Si. They leave out additions across a Si–O bond, by a rule made after the first results. On quartz, the one crystal, r²SCAN+rVV10's error was 5%. None of those adsorbates had F. In 76 adsorptions of molecules on silicon and, less often, its oxide and nitride, mostly weak ones, the mean differences from our values corrected to CCSD(T) were 8% (0.05 eV) for r²SCAN+rVV10, 10% for rev-vdW-DF2, 12% for ωB97M-V, 15% for RPBE-D3 and 17% for HSE06-D3. In 70 random cases, two searches that were at least as thorough as this one differed by over 0.05 eV in five (by up to 1.2 eV, or about 50%), and in a sixth only one of them found a minimum with the molecule whole. So a lower structure is missed in a few per cent or more. In 25 cases, 1.3 to 2 times the area moved the energy by 0.02 eV on average (1%), and 0.19 at most. In 27 cases on nine crystalline faces, a slab half as thick again moved it by 0.01 eV on average (1%) and 0.08 at most, but on rutile TiO₂(110) the thickness moved it by up to 0.3 eV (12%).", "adsorption_energy_eV": {"r²SCAN+rVV10": -1.04, "rev-vdW-DF2": -1.25, "RPBE-D3": -0.9, "HSE06-D3": -0.6, "ωB97M-V": -0.53}, "the_same_from_half_of_F2_eV": {"r²SCAN+rVV10": -0.17, "rev-vdW-DF2": -0.07, "RPBE-D3": 0.08, "HSE06-D3": 0.17, "ωB97M-V": 0.28}, "in_r²SCAN+rVV10": {"geometry": {"about": "A bond here is a distance within 0.4 Å of the sum of two covalent radii, or 0.3 Å with H.", "binding": "It is bonded to 1 Si of the surface.", "bonds_to_the_surface": {"adsorbate F to surface Si (which had bonds to 4 O)": {"ang": [1.64], "bond_index_ICOBI": [0.58]}}, "height_of_its_lowest_F_over_the_outermost_O_ang": 0.54, "largest_move_in_the_slab_but_for_H_ang": {"O": 0.88}, "shortest_distance_to_its_periodic_images_ang": 11.12}, "parts_of_the_energy_eV": {"straining_the_slab": 3.83, "joining_the_two_in_those_shapes": -4.87}, "rVV10's_term_within_the_whole_eV": -0.12, "bader_charges_e": {"net_on_the_adsorbate's_atoms": -0.86, "at_its_closest_bonds_before_and_after": {"surface Si (which had bonds to 4 O)": [3.35, 3.37]}}, "shift_of_the_vacuum_level_on_adsorption_eV": 0.11, "moments_muB": {"free_adsorbate": 1.0, "clean_slab": 0.0, "slab_with_the_adsorbate": 1.0, "of_which_on_the_adsorbate_by_hirshfeld": 0.03, "largest_on_an_atom_of_the_slab": {"O": 0.49}}, "vibrations": {"about": "Harmonic and unscaled. The slab is fixed but for atoms bonded to the adsorbate (unless 6.5 or more times as heavy as their partner), so some modes are partly the slab's. The zero-point change is with all of it fixed. The adsorbed list has only modes with over 12% of their kinetic energy on the adsorbate. Modes against the surface are rough, and those under 100 cm⁻¹ aren't listed.", "adsorbed_per_cm": [775], "change_of_zero_point_energy_on_adsorption_eV": 0.07}, "other_relaxed_structures": [{"binding": "It has become HF (with H from the slab, with no bond to the surface). Within the slab 1 O–H bond opened.", "energy_from_the_same_zero_eV": -1.02}], "structure": {"about": "In Å, from the slab's nearest atom, with z along the outward normal.", "cell_ang": [[11.121, 0.0, 0.0], [0.937, 11.766, 0.0], [0.0, 0.0, 26.0]], "adsorbate": ["F -0.68 -0.21 1.47"], "nearest_atoms_of_the_slab": ["Si 0.00 0.00 0.00", "O 0.79 1.41 0.65", "O -1.34 -0.54 -0.80", "O 1.18 -1.11 -0.03", "H 0.17 2.19 0.78", "Si -2.90 -0.31 -0.49", "O -3.43 -1.30 0.71", "O -3.08 1.23 -0.03", "H -2.74 -2.82 1.14", "O 0.51 0.98 -1.41", "H -0.15 -3.51 1.13", "H 2.61 1.13 1.13", "Si 1.34 -2.67 -0.37", "O -0.78 3.43 0.76", "O 0.77 -3.62 0.84", "H -1.70 3.41 1.07", "H -4.33 -1.21 1.03", "O -2.35 -3.72 1.16"]}}, "orbital_levels_from_the_vacuum_eV": {"about": "A thin slab's edges differ from a thick crystal's, and may be those of either face. An empty level within 1.2 eV of the vacuum is left out.", "r²SCAN+rVV10": {"clean_slab_over_the_whole_zone": {"highest_filled": -8.49, "lowest_empty": -2.05}, "free_adsorbate": {"highest_filled": -10.74, "lowest_empty": -8.07}, "with_the_adsorbate_on_the_mesh": {"highest_filled": -8.55, "lowest_empty": -6.95, "shares_of_those_on_the_adsorbate": [0.01, 0.03]}}, "HSE06": {"clean_slab_over_the_whole_zone": {"highest_filled": -9.4, "lowest_empty": -1.85}, "free_adsorbate": {"highest_filled": -12.13, "lowest_empty": -7.11}, "with_the_adsorbate_on_the_mesh": {"highest_filled": -9.45, "lowest_empty": -6.48, "shares_of_those_on_the_adsorbate": [0.0, 0.02]}}}, "runs_below": "They are those on the slab with its adsorbate, and any that ran out of memory. The references' had like inputs, and are left out with their warnings. The first steps were stopped after six on purpose, which the DFT code can call a failure.", "run_times": ["search for poses with the learned potential PET-MAD-S 1.6.0 and D3 (121 atoms): 595 s on 16 vCPUs (Intel Xeon).", "r²SCAN+rVV10 first steps from several poses in the DFT code, 3 runs (121 atoms): 228 to 448 s each on 8 vCPUs (AMD EPYC).", "r²SCAN+rVV10 relaxation, 5 runs (121 atoms): 97 to 266 s each on 8 vCPUs (AMD EPYC).", "r²SCAN+rVV10 forces at displaced structures, for vibrations, in the DFT code (121 atoms): 388 s on 8 vCPUs (AMD EPYC).", "r²SCAN+rVV10 single point, 2 runs (121 atoms): 78 to 739 s each on 8 vCPUs (AMD EPYC, Intel Xeon).", "rev-vdW-DF2 and RPBE single points (121 atoms): 119 s on 8 vCPUs (AMD EPYC).", "HSE06 single point (121 atoms): 405 s on 8 vCPUs (AMD EPYC).", "run in the DFT code that needed more memory: 307 s on 8 vCPUs (AMD EPYC).", "ωB97M-V single point (121 atoms): 1,030 s on 16 vCPUs (AMD EPYC)."]}